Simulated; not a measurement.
{"formula": "C16H16CuN2S4", "space_group": "P2_1/c", "property": "refractive index and optical absorption", "method": {"name": "r²SCAN+rVV10 by independent particles, moved to HSE06's gap, without excitons, local fields, phonons or spin–orbit coupling", "program": "dft", "known_error": "We have no test on magnets, and in our tests on 54 other crystals with direct gaps over 1.2 eV, it missed the refractive index measured below the gap by 3% on average."}, "notes": ["In a magnet one shift for all transitions is crude, and those within an ion's own shell, which colour many such crystals, are missing. Local fields, which are strong in a molecule or a molecular ion, would lower the index most along its bonds, and can halve the birefringence.", "The onsets share the error of HSE06's gap. In our tests on 44 magnetic insulators of 3d metals, HSE06 missed the measured gap, mostly an edge of absorption, by 0.7 eV on average, and was usually too wide.", "The remaining notes are on the crystal's structure and ground state.", "Without a U, the gap in r²SCAN+rVV10 of a compound with moments on an open d shell can be several times too narrow.", "r²SCAN+rVV10 can choose the wrong magnetic order, or give one to a crystal that really has none."], "caution": "The crystal's structure or ground state is in some doubt; see the notes after the results.", "structure": {"cell": {"a": 7.22, "b": 6.594, "c": 18.596, "beta": 101.16}, "sites": [["N", "4e", 0.4917, 0.2265, 0.1156], ["H", "4e", 0.031, 0.25, 0.7093], ["H", "4e", 0.0715, 0.2155, 0.3447], ["H", "4e", 0.2104, -0.013, 0.657], ["H", "4e", 0.2987, 0.0648, 0.9261], ["H", "4e", 0.315, 0.5755, 0.9176], ["H", "4e", 0.3995, 0.499, 0.8381], ["H", "4e", 0.4346, 0.737, 0.2388], ["H", "4e", 0.4519, 0.5226, 0.0741], ["Cu", "2a", 0, 0, 0], ["C", "4e", 0.1283, 0.1519, 0.7453], ["C", "4e", 0.1516, 0.1724, 0.8211], ["C", "4e", 0.23, 0.0046, 0.7159], ["C", "4e", 0.2778, 0.0486, 0.8671], ["C", "4e", 0.3276, 0.157, 0.0787], ["C", "4e", 0.3561, 0.6209, 0.2615], ["C", "4e", 0.3803, 0.5956, 0.337], ["C", "4e", 0.4391, 0.5683, 0.8921], ["S", "4e", 0.1609, 0.1939, 0.5247], ["S", "4e", 0.2629, 0.5932, 0.5818]], "relaxed_in": "r²SCAN+rVV10", "starting_structure": "a measured one from the Crystallography Open Database"}, "values": {"refractive_index_at_long_wavelengths": 1.9, "electronic_permittivity": 3.61, "refractive_index_at_589_nm": 1.98, "refractive_index_at_589_nm_by_polarisation": {"at 32° from c": 1.76, "along b": 2.0, "at 44° from a": 2.16}, "birefringence_at_long_wavelengths": 0.312, "birefringence_at_589_nm": 0.395, "abbe_number": null, "onset_of_direct_absorption_at_1_per_μm_eV": 3.19, "onset_above_band_gap_eV": 1.18, "onset_of_direct_absorption_at_10_per_μm_eV": 3.39, "direct_absorption_at_589_nm_per_μm": 0, "efficiency_of_an_ideal_solar_cell_0.5_μm_thick_by_direct_absorption_percent": 2.1}, "ground_state": {"method": "r²SCAN+rVV10", "program": "dft", "energy_above_hull_meV_per_atom": 183, "magnetic_order": "ferromagnetic", "kind_of_order_is_decided_in_this_method": false}, "notes_on_the_results": {"notes": ["Every transition is moved up by 1.05 eV, which makes the least direct gap 2.94 eV, as in HSE06. The band gap in HSE06 is 2.01 eV, and without a phonon or the flip of a spin nothing is absorbed between the two.", "The transition across r²SCAN+rVV10's least direct gap, at Γ, is weak: its Kane energy 2|p|²/m is 0.08 eV, as a mean over polarisations. That is summed over the 2 transitions within about 0.03 eV of the lowest. The first transition at that point whose mean Kane energy is 1 eV or more lies 0.64 eV higher.", "Some polarisation reaches 1 per μm at 2.99 eV, and at 4.46 eV all of them do, a spread of 1.48 eV. The first polarisation lies along b and the last at 32° from c, 90° apart. In between, the strongest absorption falls back to 0.59 per μm, at 3.09 eV.", "Up to 10 eV, the mean ε₂, smoothed by 0.1 eV, has 5 peaks, of which the lowest in energy and the most prominent are 2.6 at 3.6 eV, 3.6 at 4.7 eV, 2.8 at 5.7 eV and 5.3 at 6.4 eV.", "The mean index rises by 0.0748 from 656 to 486 nm, for an Abbe number of 13.1, which doesn't count, since with the flip of a spin the crystal could absorb some of that light across its band gap.", "Sunlight (AM1.5G) offers 14.4 mA/cm² above the band gap of 2.01 eV, of which a film 500 nm thick on a mirror, with no reflection at its front, absorbs 1.4 by direct transitions. With only the radiative loss of a perfect absorber with that gap, a film's efficiency would be 2.1%.", "The remaining notes are on the crystal's structure and ground state.", "Its volume ends 5% smaller than in the measured structure from which it began. The calculation leaves out thermal and zero-point expansion.", "The magnetic order is undecided, since the lowest states are too close to rank with confidence.", "The gap depends on the order: in r²SCAN+rVV10 and on the same k-points, another state, with opposed spins and no net moment, has a gap that is 0.09 eV wider."]}, "run_times": {"this_property": ["HSE06 single point with band energies (78 atoms, 12 k-points, bands at 7 k-points, spin-polarised): 2.6 min on 32 vCPUs (Intel Xeon).", "r²SCAN+rVV10 single point with independent-particle optics (78 atoms, 50 k-points, 335 bands, k·p interpolation between the k-points, spin-polarised): 4.0 min on 16 vCPUs (Intel Xeon).", "r²SCAN+rVV10 single point with independent-particle optics (78 atoms, 50 k-points, 1 k-point for the optics, 103 empty bands, spin-polarised): 3.2 min on 16 vCPUs (Intel Xeon).", "Together these used 3.3 vCPU-hours."]}}